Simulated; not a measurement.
{"formula": "La2IrAu", "space_group": "P2_1/m", "property": "orbital make-up of the electronic states", "method": {"name": "r²SCAN, with Löwdin's projections of the states", "program": "our DFT code", "known_error": "In our tests on 61 crystals, our DFT code and VASP agreed within 0.05 eV on a centre and 1 point on a share nine times in ten, but another choice of orbitals often changes a share by 10 to 60% of itself, and typically moves a centre by 0.1 eV, or by 0.3 for an early metal's d and 0.7 for a metal's p."}, "notes": ["Our DFT code projects the states on free atoms' orbitals, made orthogonal by Löwdin's method, and our own script averages over energy, so counts and shares are approximate.", "A shell's centre is the mean energy of the middle 80% of its filled states, over all its element's atoms, and its marks are the means around their 10% and 90% points. Its count includes its share of the bonds, so a formally empty shell has one too.", "Energies are from the Fermi level, and states are counted down to −12 eV, or −17 for La 5d. A shell may have gaps between its marks, so its centre is a mean and needn't be a level. Weight in a distant band can pull a mark far out, and the centre too.", "Densities of states are of both spins, and are converged to about 5%, except beside narrow peaks and in dips. Those at the Fermi level are averaged over about 0.1 eV, so beside a steep edge they take in its tail.", "The rest of the states lies in shells that aren't named, such as most elements' outer s, or in no orbital, as between the atoms. Most metals' empty p shells aren't projected on, so their neighbours' counts and shares take in part of that weight.", "The d shell of La is wide enough to take in part of the neighbours' states, so its weight in the filled states and at the Fermi level can be too high.", "The f shell of La is empty in the free atom, so its count is mixed in from other states, and its weight in the filled states and at the Fermi level depends much on the projection.", "These states are calculated without spin–orbit coupling, which would split Au 5d and Ir 5d."], "values": {"filled_shells": {"La 5d": {"electrons_per_atom": 2.2, "centre_eV": -2.47, "lower_mark_eV": -5.1, "upper_mark_eV": -0.3}, "La 4f": {"electrons_per_atom": 0.2, "centre_eV": -2.13, "lower_mark_eV": -4.6, "upper_mark_eV": -0.3}, "Ir 5d": {"electrons_per_atom": 8.1, "centre_eV": -2.33, "lower_mark_eV": -3.4, "upper_mark_eV": -1.8}, "Au 5d": {"electrons_per_atom": 9.5, "centre_eV": -5.08, "lower_mark_eV": -5.4, "upper_mark_eV": -4.3}}, "states_at_the_fermi_level_per_eV_per_atom": 0.69, "mean_states_per_eV_per_atom_in_ranges_from_the_fermi_level": {"−1.5 to 0 eV": 0.34, "−0.3 to 0 eV": 0.67, "0 to 0.3 eV": 0.7, "0 to 1.5 eV": 0.87}, "shares_at_the_fermi_level_percent": {"La 5d": 61, "Ir 5d": 7, "La 4f": 6, "Au 5d": 2, "the rest": 25}, "states_at_the_fermi_level_per_eV_per_atom_of_its_element": {"La 5d": 0.84, "La 4f": 0.077, "Ir 5d": 0.18, "Au 5d": 0.052}}, "structure": {"cell": {"a": 6.307, "b": 4.293, "c": 8.227, "beta": 110.56}, "sites": [["La", "2e", 0.2202, 0.25, 0.4485], ["La", "2e", 0.2281, 0.25, 0.9144], ["Ir", "2e", 0.7, 0.25, 0.2929], ["Au", "2e", 0.6732, 0.25, 0.7917]], "relaxed_in": "r²SCAN", "starting_structure": "a calculated one from the Open Quantum Materials Database"}, "ground_state": {"method": "r²SCAN", "program": "our DFT code", "energy_above_hull_meV_per_atom": 21, "magnetic_order": "none"}, "notes_on_the_results": {"notes": ["Within 1.5 eV of the Fermi level the density of states, per eV and atom and averaged over about 0.1 eV, is highest (1.44) at the upper end of that range. Within 1.5 eV of the Fermi level it is lowest (0.048) at −1.35 eV.", "The remaining notes are on the crystal's structure and ground state.", "The crystal lies 21 meV per atom above another structure of this formula, one from our own calculations in space group C2/m."]}, "run_times": {"this_property": ["Our DFT code, r²SCAN single point with density of states (8 atoms, 240 k-points, 1,485-point k-mesh for the density of states): 35 s on 16 vCPUs (AMD EPYC)."]}}